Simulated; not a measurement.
{"formula": "Y3Pd12Al", "space_group": "P4/mmm", "property": "orbital make-up of the electronic states", "method": {"name": "r²SCAN, with Löwdin's projections of the states", "program": "our DFT code", "known_error": "In our tests on 61 crystals, our DFT code and VASP agreed within 0.05 eV on a centre and 1 point on a share nine times in ten, but another choice of orbitals often changes a share by 10 to 60% of itself, and typically moves a centre by 0.1 eV, or by 0.3 for an early metal's d and 0.7 for a metal's p."}, "notes": ["Our DFT code projects the states on free atoms' orbitals, made orthogonal by Löwdin's method, and our own script averages over energy, so counts and shares are approximate.", "A shell's centre is the mean energy of the middle 80% of its filled states, over all its element's atoms, and its marks are the means around their 10% and 90% points. Its count includes its share of the bonds, so a formally empty shell has one too.", "Energies are from the Fermi level, and states are counted down to −12 eV, or −17 for Y 4d and Al 3p. A shell may have gaps between its marks, so its centre is a mean and needn't be a level. Weight in a distant band can pull a mark far out, and the centre too.", "Densities of states are of both spins, and are converged to about 5%, except beside narrow peaks and in dips. Those at the Fermi level are averaged over about 0.1 eV, so beside a steep edge they take in its tail.", "The rest of the states lies in shells that aren't named, such as most elements' outer s, or in no orbital, as between the atoms. Most metals' empty p shells aren't projected on, so their neighbours' counts and shares take in part of that weight.", "The d shell of Y is wide enough to take in part of the neighbours' states, so its weight in the filled states and at the Fermi level can be too high."], "structure": {"cell": {"a": 4.072, "c": 15.936}, "sites": [["Y", "1a", 0, 0, 0], ["Y", "2g", 0, 0, 0.2586], ["Pd", "1c", 0.5, 0.5, 0], ["Pd", "1d", 0.5, 0.5, 0.5], ["Pd", "2h", 0.5, 0.5, 0.2584], ["Pd", "4i", 0, 0.5, 0.1291], ["Pd", "4i", 0, 0.5, 0.3892], ["Al", "1b", 0, 0, 0.5]], "relaxed_in": "r²SCAN", "starting_structure": "a calculated one from the Alexandria database"}, "values": {"filled_shells": {"Y 4d": {"electrons_per_atom": 2.0, "centre_eV": -2.77, "lower_mark_eV": -4.4, "upper_mark_eV": -0.6}, "Pd 4d": {"electrons_per_atom": 9.3, "centre_eV": -2.63, "lower_mark_eV": -4.2, "upper_mark_eV": -0.9}, "Al 3p": {"electrons_per_atom": 1.8, "centre_eV": -3.95, "lower_mark_eV": -5.4, "upper_mark_eV": -1.4}}, "states_at_the_fermi_level_per_eV_per_atom": 0.54, "mean_states_per_eV_per_atom_in_ranges_from_the_fermi_level": {"−1.5 to 0 eV": 1.08, "−0.3 to 0 eV": 0.65, "0 to 0.3 eV": 0.33, "0 to 1.5 eV": 0.17}, "shares_at_the_fermi_level_percent": {"Pd 4d": 62, "Y 4d": 14, "Al 3p": 2, "the rest": 22}, "states_at_the_fermi_level_per_eV_per_atom_of_its_element": {"Y 4d": 0.4, "Pd 4d": 0.45, "Al 3p": 0.18}}, "ground_state": {"method": "r²SCAN", "program": "our DFT code", "energy_above_hull_meV_per_atom": 19, "magnetic_order": "none"}, "notes_on_the_results": {"notes": ["Within 1.5 eV of the Fermi level the density of states, per eV and atom and averaged over about 0.1 eV, is highest (1.80) at the lower end of that range. Within 1.5 eV of the Fermi level it is lowest (0.11) at +1.20 eV."]}, "run_times": {"this_property": ["Our DFT code, r²SCAN single point with density of states (16 atoms, 243 k-points, 1,280-point k-mesh for the density of states): 44 s on 16 vCPUs (Intel Xeon)."]}}